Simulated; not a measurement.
{"series": "Ions by the loss of Cl from MCl2(iPr-amd), in the gas", "what_changes": "the central atom, M", "about": "These values are gathered from the members' own records, and the series may have further members that aren't given here. A pair of members is compared in the methods that have both. The methods disagree on it if two put it in opposite orders, each by more than any stated margin, and it's otherwise too close to tell if one is within that margin. Signs are counted likewise. A percentage is null where the mean size is within the margin. Agreement between methods doesn't show that they're right.", "quantities": [{"quantity": "the threshold at 0 K of dissociative attachment, with the electron on what is lost, in eV", "methods_and_checks": ["A threshold is the least energy that an electron has to bring for the parts at rest, with no barrier or resonance calculated, and a negative one means that the step gives out energy. Single points in PySCF, in a triple-zeta basis with diffuse functions (quadruple zeta for CCSD(T)), on ωB97X-D3(BJ) structures, with a shared spin–orbit shift and, unless the value is vertical, zero-point energy. A member may never have been made. Each ion has the lowest form that any start reached. Other isomers weren't searched for, and may lie lower. Thresholds of attachment aren't checked against measurements."], "members": [{"member": "e⁻ + BCl2(iPr-amd) → BCl(iPr-amd) + Cl⁻", "ωB97M-V": 0.94, "PBE0-D3(BJ)": 0.89, "r²SCAN-D4": 0.79, "B2GP-PLYP-D3(BJ)": 0.94}, {"member": "e⁻ + AlCl2(iPr-amd) → AlCl(iPr-amd) + Cl⁻", "ωB97M-V": 1.92, "PBE0-D3(BJ)": 1.75, "r²SCAN-D4": 1.72, "B2GP-PLYP-D3(BJ)": 1.86}, {"member": "e⁻ + GaCl2(iPr-amd) → GaCl(iPr-amd) + Cl⁻", "ωB97M-V": 0.98, "PBE0-D3(BJ)": 0.99, "r²SCAN-D4": 0.92, "B2GP-PLYP-D3(BJ)": 1.06}, {"member": "e⁻ + InCl2(iPr-amd) → InCl(iPr-amd) + Cl⁻", "ωB97M-V": 0.53, "PBE0-D3(BJ)": 0.51, "r²SCAN-D4": 0.44, "B2GP-PLYP-D3(BJ)": 0.55}], "agreement": {"margin": 0.05, "all methods": {"on_each_member's_sign": {"agree": 4, "disagree": 0}, "on_each_pair's_order": {"agree": 5, "disagree": 0, "too_close_to_tell": 1}}, "PBE0-D3(BJ) against ωB97M-V": {"on_each_member's_sign": {"agree": 4, "disagree": 0}, "on_each_pair's_order": {"agree": 5, "disagree": 0, "too_close_to_tell": 1}, "mean_difference": -0.0575, "mean_absolute_difference_as_percent_of_the_mean_size": 5.7, "mean_absolute_difference_in_changes_between_members_as_percent_of_their_mean_size": 13.5}, "r²SCAN-D4 against ωB97M-V": {"on_each_member's_sign": {"agree": 4, "disagree": 0}, "on_each_pair's_order": {"agree": 5, "disagree": 0, "too_close_to_tell": 1}, "mean_difference": -0.125, "mean_absolute_difference_as_percent_of_the_mean_size": 11.4, "mean_absolute_difference_in_changes_between_members_as_percent_of_their_mean_size": 11.4}, "B2GP-PLYP-D3(BJ) against ωB97M-V": {"on_each_member's_sign": {"agree": 4, "disagree": 0}, "on_each_pair's_order": {"agree": 5, "disagree": 0, "too_close_to_tell": 1}, "mean_difference": 0.01, "mean_absolute_difference_as_percent_of_the_mean_size": 3.7, "mean_absolute_difference_in_changes_between_members_as_percent_of_their_mean_size": 10.5}}}, {"quantity": "the threshold at 0 K of dissociative ionisation, in eV", "methods_and_checks": ["A threshold is the least energy that an electron has to bring for the parts at rest, with no barrier or resonance calculated, and a negative one means that the step gives out energy. Single points in PySCF, in a triple-zeta basis with diffuse functions (quadruple zeta for CCSD(T)), on ωB97X-D3(BJ) structures, with a shared spin–orbit shift and, unless the value is vertical, zero-point energy. A member may never have been made. Each ion has the lowest form that any start reached. Other isomers weren't searched for, and may lie lower. The check that follows covers only the members that are marked as within it. On 16 measured thresholds of dissociative ionisation (of halomethanes, three hydrides and three carbonyls), ωB97M-V is off by a mean of 0.25 eV (2.1%), which passes the limit of 3% that was set beforehand, as do its trends."], "members": [{"member": "e⁻ + BCl2(iPr-amd) → BCl(iPr-amd)⁺ + Cl + 2 e⁻", "ωB97M-V": 9.69, "PBE0-D3(BJ)": 9.68, "r²SCAN-D4": 9.7, "B2GP-PLYP-D3(BJ)": 9.63}, {"member": "e⁻ + AlCl2(iPr-amd) → AlCl(iPr-amd)⁺ + Cl + 2 e⁻", "ωB97M-V": 10.74, "PBE0-D3(BJ)": 10.71, "r²SCAN-D4": 10.79, "B2GP-PLYP-D3(BJ)": 10.69}, {"member": "e⁻ + GaCl2(iPr-amd) → GaCl(iPr-amd)⁺ + Cl + 2 e⁻", "ωB97M-V": 10.42, "PBE0-D3(BJ)": 10.37, "r²SCAN-D4": 10.46, "B2GP-PLYP-D3(BJ)": 10.38}, {"member": "e⁻ + InCl2(iPr-amd) → InCl(iPr-amd)⁺ + Cl + 2 e⁻", "ωB97M-V": 10.32, "PBE0-D3(BJ)": 10.22, "r²SCAN-D4": 10.31, "B2GP-PLYP-D3(BJ)": 10.24}], "agreement": {"margin": 0.05, "all methods": {"on_each_member's_sign": {"agree": 4, "disagree": 0}, "on_each_pair's_order": {"agree": 6, "disagree": 0}}, "PBE0-D3(BJ) against ωB97M-V": {"on_each_member's_sign": {"agree": 4, "disagree": 0}, "on_each_pair's_order": {"agree": 6, "disagree": 0}, "mean_difference": -0.0475, "mean_absolute_difference_as_percent_of_the_mean_size": 0.5, "mean_absolute_difference_in_changes_between_members_as_percent_of_their_mean_size": 8.9}, "r²SCAN-D4 against ωB97M-V": {"on_each_member's_sign": {"agree": 4, "disagree": 0}, "on_each_pair's_order": {"agree": 6, "disagree": 0}, "mean_difference": 0.0225, "mean_absolute_difference_as_percent_of_the_mean_size": 0.3, "mean_absolute_difference_in_changes_between_members_as_percent_of_their_mean_size": 6.5}, "B2GP-PLYP-D3(BJ) against ωB97M-V": {"on_each_member's_sign": {"agree": 4, "disagree": 0}, "on_each_pair's_order": {"agree": 6, "disagree": 0}, "mean_difference": -0.0575, "mean_absolute_difference_as_percent_of_the_mean_size": 0.6, "mean_absolute_difference_in_changes_between_members_as_percent_of_their_mean_size": 4.0}}}, {"quantity": "the threshold at 0 K of dissociative attachment, with the electron on what remains, in eV", "methods_and_checks": ["A threshold is the least energy that an electron has to bring for the parts at rest, with no barrier or resonance calculated, and a negative one means that the step gives out energy. Single points in PySCF, in a triple-zeta basis with diffuse functions (quadruple zeta for CCSD(T)), on ωB97X-D3(BJ) structures, with a shared spin–orbit shift and, unless the value is vertical, zero-point energy. A member may never have been made. Each ion has the lowest form that any start reached. Other isomers weren't searched for, and may lie lower. Thresholds of attachment aren't checked against measurements."], "members": [{"member": "e⁻ + BCl2(iPr-amd) → BCl(iPr-amd)⁻ + Cl", "ωB97M-V": 3.93, "PBE0-D3(BJ)": 4.01, "r²SCAN-D4": 3.9, "B2GP-PLYP-D3(BJ)": 3.91}, {"member": "e⁻ + AlCl2(iPr-amd) → AlCl(iPr-amd)⁻ + Cl", "ωB97M-V": 4.45, "PBE0-D3(BJ)": 4.45, "r²SCAN-D4": 4.52, "B2GP-PLYP-D3(BJ)": 4.52}, {"member": "e⁻ + GaCl2(iPr-amd) → GaCl(iPr-amd)⁻ + Cl", "ωB97M-V": 2.67, "PBE0-D3(BJ)": 2.82, "r²SCAN-D4": 2.79, "B2GP-PLYP-D3(BJ)": 2.82}, {"member": "e⁻ + InCl2(iPr-amd) → InCl(iPr-amd)⁻ + Cl", "ωB97M-V": 1.88, "PBE0-D3(BJ)": 1.92, "r²SCAN-D4": 1.87, "B2GP-PLYP-D3(BJ)": 1.83}], "agreement": {"margin": 0.05, "all methods": {"on_each_member's_sign": {"agree": 4, "disagree": 0}, "on_each_pair's_order": {"agree": 6, "disagree": 0}}, "PBE0-D3(BJ) against ωB97M-V": {"on_each_member's_sign": {"agree": 4, "disagree": 0}, "on_each_pair's_order": {"agree": 6, "disagree": 0}, "mean_difference": 0.0675, "mean_absolute_difference_as_percent_of_the_mean_size": 2.1, "mean_absolute_difference_in_changes_between_members_as_percent_of_their_mean_size": 5.5}, "r²SCAN-D4 against ωB97M-V": {"on_each_member's_sign": {"agree": 4, "disagree": 0}, "on_each_pair's_order": {"agree": 6, "disagree": 0}, "mean_difference": 0.0375, "mean_absolute_difference_as_percent_of_the_mean_size": 1.8, "mean_absolute_difference_in_changes_between_members_as_percent_of_their_mean_size": 5.9}, "B2GP-PLYP-D3(BJ) against ωB97M-V": {"on_each_member's_sign": {"agree": 4, "disagree": 0}, "on_each_pair's_order": {"agree": 6, "disagree": 0}, "mean_difference": 0.0375, "mean_absolute_difference_as_percent_of_the_mean_size": 2.2, "mean_absolute_difference_in_changes_between_members_as_percent_of_their_mean_size": 7.7}}}]}